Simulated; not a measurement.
{"formula": "C6H22Cl4N2Sn", "space_group": "P-1", "property": "effective masses", "method": {"name": "r²SCAN+rVV10 without spin–orbit coupling or phonons, as the bare bands' conductivity masses, averaged over each edge's carriers at 300 K", "program": "The DFT code and BoltzTraP2 26.3.1"}, "notes": ["A carrier's mass is the harmonic mean over directions.", "The distance to the next band is the least at one k-point, among the states within 0.1 eV of the edge.", "Coordinates of k are in the reciprocal axes of the conventional cell.", "The remaining notes are on the crystal's structure and ground state.", "In a crystal of molecules, the gap in r²SCAN+rVV10 was typically 35 to 45% narrower than by G₀W₀ in our tests."], "caution": "Some of these results are doubtful; see the notes after them.", "structure": {"cell": {"a": 6.559, "b": 7.226, "c": 8.123, "alpha": 108.54, "beta": 98.49, "gamma": 93.7}, "sites": [["N", "2i", 0.2427, 0.6505, 0.2988], ["H", "2i", 0.0637, 0.731, 0.5003], ["H", "2i", 0.1202, 0.5585, 0.2089], ["H", "2i", 0.1979, 0.5216, 0.4902], ["H", "2i", 0.2013, 0.2808, 0.9135], ["H", "2i", 0.2186, 0.0443, 0.7602], ["H", "2i", 0.2417, 0.7875, 0.2836], ["H", "2i", 0.338, 0.7618, 0.5739], ["H", "2i", 0.3833, 0.1276, 0.9724], ["H", "2i", 0.4359, 0.4255, 0.2683], ["H", "2i", 0.4325, 0.3297, 0.6423], ["H", "2i", 0.4569, 0.5709, 0.1289], ["Sn", "1a", 0, 0, 0], ["C", "2i", 0.2077, 0.6677, 0.479], ["C", "2i", 0.2312, 0.1303, 0.8989], ["C", "2i", 0.4407, 0.5732, 0.2606], ["Cl", "2i", 0.1552, 0.6646, 0.8915], ["Cl", "2i", 0.2469, 0.0914, 0.3097]], "relaxed_in": "r²SCAN+rVV10", "starting_structure": "a measured one from the Crystallography Open Database"}, "values": {"electron_mass_mₑ": 1.0, "electron_masses_by_direction_mₑ": {"at 6° from [01−1]": 0.79, "at 15° from [011]": 1.1, "at 4° from a": 1.4}, "electron_density_of_states_mass_mₑ": 1.0, "effective_density_of_conduction_states_at_300_K_per_cm3": 2.6e+19, "conduction_bottom_at": "Γ", "distance_to_the_next_conduction_band_eV": 1.22, "hole_mass_mₑ": 5.6, "hole_masses_by_direction_mₑ": {"at 3° from b": 2.2, "at 21° from [101]": 16, "at 15° from [10−1]": 46}, "hole_density_of_states_mass_mₑ": 8.6, "effective_density_of_valence_states_at_300_K_per_cm3": 6.3e+20, "valence_top_at": "near k = (0.17, −0.04, 0.14)", "distance_to_the_next_valence_band_eV": 0.25}, "ground_state": {"method": "r²SCAN+rVV10", "program": "dft", "energy_above_hull_meV_per_atom": 75, "magnetic_order": "none"}, "notes_on_the_results": {"notes": ["The valence band comes within 0.02 eV of its top at Γ too.", "The remaining notes are on the crystal's structure and ground state.", "Its volume ends 6% smaller than in the measured structure from which it began. The calculation leaves out thermal and zero-point expansion."], "on_the_method": {"known_error": "We have no test on crystals of molecules or on bands as narrow as its holes', whose masses depend strongly on the functional, and whose real carriers often hop as small polarons."}}, "run_times": {"this_property": ["r²SCAN+rVV10 single point with band energies, 6 runs (35 atoms, 30 k-points): from 5 s (bands at 1 k-point) to 15 s (bands at 299 k-points) on 16 vCPUs, summing to 65 s.", "BoltzTraP2, band interpolation and Boltzmann transport (35 atoms, 4 bands, 514 irreducible k-points): 8 s on 4 vCPUs (AMD EPYC).", "Together these used 18 vCPU-minutes."]}}